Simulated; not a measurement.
{"formula": "LiAc4Ti3O12", "space_group": "P-1", "property": "band gap", "method": {"name": "HSE06, without phonons or spin–orbit coupling, but for the values that name the coupling", "program": "dft", "known_error": "In our tests on seven magnetic oxides of Ti or V, HSE06's gap was 0.9 to 2.2 eV wider than the measured one."}, "notes": ["HSE06 can hold up moments and open a false gap in a compound that is really a metal, as many with one d electron or a mixed valence are.", "That is with the moments along c, and is only an estimate, since a magnet's band edges may be other states in the two methods.", "The remaining notes are on the crystal's structure and ground state.", "r²SCAN+U can choose the wrong magnetic order, or give one to a crystal that really has none.", "A U can give moments to a compound with one d electron that really has none, as it does the metal SrVO₃, and VO₂, whose ions really pair."], "structure": {"cell": {"a": 5.63, "b": 5.691, "c": 7.965, "alpha": 89.87, "beta": 90.7, "gamma": 89.82}, "sites": [["Li", "1a", 0, 0, 0], ["Ac", "2i", 0.0098, 0.4988, 0.2391], ["Ac", "2i", 0.4876, 0.9963, 0.7616], ["Ti", "1b", 0, 0, 0.5], ["Ti", "1e", 0.5, 0.5, 0], ["Ti", "1h", 0.5, 0.5, 0.5], ["O", "2i", 0.0068, 0.0601, 0.7369], ["O", "2i", 0.2287, 0.7328, 0.5339], ["O", "2i", 0.2552, 0.7353, 0.9736], ["O", "2i", 0.2683, 0.2241, 0.4674], ["O", "2i", 0.2636, 0.2581, 0.027], ["O", "2i", 0.4983, 0.4463, 0.75]], "relaxed_in": "r²SCAN+U (U = 1.4 eV on Ti)", "starting_structure": "a guess, made by putting other elements into another crystal's structure, and relaxing or resizing it with learned potentials"}, "values": {"band_gap_eV": 1.65, "gap_type": null, "least_direct_gap_eV": null, "band_gap_with_spin_orbit_eV": 1.65, "sizes_of_the_largest_moments_within_atomic_spheres_μB": {"Ti": 0.64}}, "ground_state": {"method": "r²SCAN+U", "program": "dft", "energy_above_hull_meV_per_atom": 0, "band_gap_eV": 0.93, "band_gap_with_spin_orbit_eV": 0.93, "magnetic_order": "antiferromagnetic"}, "notes_on_the_results": {"notes": ["Whether the gap is direct is left open, since the calculated cell, of 40 atoms, is nearly 4 copies of a smaller one, whose bands it folds together.", "Spin–orbit coupling doesn't change the gap in r²SCAN+U on this structure, and so is taken not to change HSE06's."]}, "run_times": {"this_property": ["HSE06 single point with band energies (40 atoms, 8 k-points, bands at 3 k-points, spin-polarised): 3.8 min on 32 vCPUs (Intel Xeon)."]}}